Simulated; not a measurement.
{"formula": "Ba2Mg(BO3)2", "space_group": "R-3m", "property": "phonon spectrum", "method": {"name": "harmonic phonons by finite displacements in r²SCAN", "program": "The DFT code for the forces and phonopy 4.13 for the interpolation, with our own scripts for the force constants and sums", "known_error": "In our tests of r²SCAN on insulators without moments, the highest optical frequency at Γ, without any longitudinal shift, was typically 1.3% from the measured one (91 crystals) and the entropy at 298 K 1.2% (62), with nine in ten within about 6 and 4%, but one soft polar mode was 30% too low."}, "notes": ["The force constants are from frozen waves at 4 distinct wavevectors, on a superlattice that is at least 10 Å across.", "The LO–TO splitting is from Born charges and ε∞ found by perturbation theory with r²SCAN.", "The optical frequencies at Γ are without the shift of the longitudinal modes.", "The sums over the modes are given whether or not the crystal survives to each temperature, and leave out anharmonicity and thermal expansion.", "An instability between the calculated wavevectors could be missed, as could a weak one to a uniform strain.", "The Debye temperature is that of a Debye spectrum with the same mean frequency, and can lie far from the usual one, which rests on the sound waves.", "Wavevectors q are in the reciprocal axes of the conventional cell.", "The remaining notes are on the crystal's structure and ground state.", "The gap in r²SCAN is typically 20 to 30% too narrow, by our tests."], "caution": "Some of these results are doubtful; see the notes after them.", "values": {"has_imaginary_modes": false, "highest_frequency_cm-1": 1330, "optical_frequencies_at_gamma_cm-1": [62, 62, 95, 126, 166, 166, 181, 181, 226, 253, 253, 263, 263, 267, 302, 318, 318, 337, 584, 584, 587, 587, 748, 787, 925, 934, 1198, 1198, 1228, 1228], "highest_longitudinal_frequency_at_gamma_cm-1": 1330, "frequencies_at_zone_boundary_cm-1": {"q = (0, 0, 3/2)": [47, 47, 74, 74, 92, 101, 171, 171, 185, 187, 187, 230, 245, 245, 264, 274, 274, 298, 316, 316, 405, 579, 579, 590, 590, 766, 792, 930, 931, 1209, 1209, 1212, 1212], "q = (1/2, 0, 1/2)": [57, 73, 80, 116, 122, 124, 145, 166, 179, 188, 232, 244, 246, 295, 296, 298, 301, 309, 314, 340, 356, 580, 587, 613, 614, 752, 784, 910, 922, 1198, 1211, 1215, 1318], "q = (0, 1/2, 1)": [74, 75, 90, 113, 118, 148, 155, 163, 199, 211, 228, 233, 242, 251, 292, 294, 316, 318, 325, 341, 343, 574, 593, 610, 611, 757, 784, 914, 918, 1186, 1223, 1254, 1269]}, "dispersion_cm-1": {"(ζ, 0, 0)": {"ζ = 0": [0, 0, 0, 62, 62, 95, 126, 166, 166, 181, 216, 226, 253, 253, 263, 263, 267, 302, 318, 337, 430, 584, 584, 587, 595, 748, 787, 925, 934, 1198, 1198, 1228, 1330], "ζ = 3/4*": [63, 63, 85, 102, 112, 123, 157, 177, 178, 185, 221, 225, 241, 254, 277, 288, 288, 296, 316, 345, 387, 580, 588, 592, 603, 759, 785, 919, 925, 1203, 1212, 1212, 1278], "ζ = 3/2": [74, 75, 90, 113, 118, 148, 155, 163, 199, 211, 228, 233, 242, 251, 292, 294, 316, 318, 325, 341, 343, 574, 593, 610, 611, 757, 784, 914, 918, 1186, 1223, 1254, 1269]}, "(ζ, ζ, 0)": {"ζ = 0": [0, 0, 0, 62, 62, 95, 126, 166, 166, 181, 216, 226, 253, 253, 263, 263, 267, 302, 318, 337, 430, 584, 584, 587, 595, 748, 787, 925, 934, 1198, 1198, 1228, 1330], "ζ = 1/3*": [70, 73, 93, 109, 125, 143, 145, 172, 193, 215, 224, 261, 263, 270, 278, 302, 306, 319, 327, 329, 332, 587, 601, 603, 605, 754, 784, 910, 919, 1206, 1215, 1232, 1288], "ζ = 1/2": [74, 75, 90, 113, 118, 148, 155, 163, 199, 211, 228, 233, 242, 251, 292, 294, 316, 318, 325, 341, 343, 574, 593, 610, 611, 757, 784, 914, 918, 1186, 1223, 1254, 1269]}, "(0, 0, ζ)": {"ζ = 0": [0, 0, 0, 62, 62, 95, 166, 166, 181, 181, 206, 226, 253, 253, 263, 263, 267, 302, 318, 318, 405, 584, 584, 587, 587, 776, 787, 925, 934, 1198, 1198, 1228, 1228], "ζ = 3/4*": [28, 28, 65, 72, 72, 94, 167, 167, 184, 184, 197, 228, 247, 247, 266, 270, 270, 300, 317, 317, 405, 581, 581, 589, 589, 770, 790, 927, 933, 1201, 1201, 1223, 1223], "ζ = 3/2": [47, 47, 74, 74, 92, 101, 171, 171, 185, 187, 187, 230, 245, 245, 264, 274, 274, 298, 316, 316, 405, 579, 579, 590, 590, 766, 792, 930, 931, 1209, 1209, 1212, 1212]}}, "density_of_states": {"bin_width_cm-1": 100, "percent_of_modes": [11, 19, 21, 13, 0, 8, 4, 6, 0, 6, 0, 2, 9, 1]}, "mean_frequency_cm-1": 458, "mean_frequency_by_element_cm-1": {"Ba": 111, "Mg": 302, "B": 889, "O": 456}, "debye_temperature_of_the_mean_frequency_K": 879, "widest_gap_cm-1": 252, "branch_groups": [{"branches": 21, "range_cm-1": [0, 430], "kinetic_energy_percent": {"O": 52, "Ba": 29, "Mg": 14}}, {"branches": 4, "range_cm-1": [574, 614], "kinetic_energy_percent": {"O": 92}}, {"branches": 1, "range_cm-1": [748, 776], "kinetic_energy_percent": {"B": 81, "O": 19}}, {"branches": 1, "range_cm-1": [784, 792], "kinetic_energy_percent": {"B": 80, "O": 20}}, {"branches": 2, "range_cm-1": [910, 934], "kinetic_energy_percent": {"O": 99}}, {"branches": 4, "range_cm-1": [1186, 1330], "kinetic_energy_percent": {"B": 74, "O": 26}}], "zero_point_energy_meV_per_atom": 85.2, "vibrational_free_energy_meV_per_atom": {"50 K": 85, "100 K": 83, "200 K": 73, "298 K": 57, "600 K": -27, "1000 K": -190}, "vibrational_entropy_J_per_K_mol_atoms": {"50 K": 1.7, "100 K": 5.5, "200 K": 13.2, "298 K": 19.4, "600 K": 33.1, "1000 K": 44.8}, "isochoric_heat_capacity_J_per_K_mol_atoms": {"50 K": 3.3, "100 K": 8.2, "200 K": 14.0, "298 K": 17.1, "600 K": 21.7, "1000 K": 23.6}, "isochoric_specific_heat_at_298_K_J_per_g_K": 0.453, "mean_on_site_force_constant_N_per_m": {"Ba": 124, "Mg": 141, "B": 596, "O": 287}, "rms_displacement_along_one_axis_at_298_K_Å": null, "rms_displacement_along_one_axis_at_0_K_Å": null, "rms_displacement_by_axis_at_298_K_Å": null}, "structure": {"cell": {"a": 5.352, "c": 16.565}, "sites": [["Ba", "6c", 0, 0, 0.2238], ["Mg", "3a", 0, 0, 0], ["B", "6c", 0, 0, 0.4101], ["O", "18h", 0.1495, 0.8505, 0.5908]], "relaxed_in": "r²SCAN", "starting_structure": "a calculated one from the Open Quantum Materials Database"}, "ground_state": {"method": "r²SCAN", "program": "dft", "energy_above_hull_meV_per_atom": 0, "magnetic_order": "none"}, "notes_on_the_results": {"notes": ["No mode is imaginary at the wavevectors that were calculated. Between them the interpolation dips to 5i cm⁻¹ in a few modes, which is probably its own error.", "The zone's boundary is listed only where a wave doubles the cell. The softest mode there has 68% of its kinetic energy on Ba and 27% on O, and moves the atoms mostly perpendicular to c.", "The displacements are unsettled and may be far off, and the sums at 50 to 200 K are less sure than the rest, since they rest on the longest waves, which the interpolation makes too soft.", "The dispersion's lines are in the reciprocal axes of the conventional cell, and run from Γ up to the wave that doubles the primitive cell. A point with * is interpolated, which is least sure for the lowest branches, and can make a real mode imaginary. At ζ = 0 the longitudinal modes have their shift for that direction. Here the interpolation may well make the lowest modes too soft.", "The remaining notes are on the crystal's structure and ground state.", "The crystal's relaxation began in space group C2/m with 11 atoms in the primitive cell, and ended within 0.03 Å of the higher symmetry of space group R-3m."]}, "run_times": {"this_property": ["r²SCAN single point, 11 runs (11 atoms, 128 k-points): 10 to 20 s each on 4 vCPUs (AMD EPYC), summing to 2.8 min.", "r²SCAN single point, 27 runs (22 atoms, 64 k-points): 7 to 14 s each on 16 vCPUs (AMD EPYC), summing to 4.3 min.", "r²SCAN DFPT permittivity and Born charges with their ground state (11 atoms, 72 k-points, further k-points of its own for the field's response): 11 s on 16 vCPUs (AMD EPYC).", "phonopy, phonon spectrum and thermal properties from given force constants (11 atoms): 13 s on 4 vCPUs (Intel Xeon).", "phonopy, phonon density of states from given force constants (11 atoms): 6 s on 4 vCPUs (Intel Xeon).", "phonopy, phonon dispersion from given force constants (11 atoms): 2 s on 4 vCPUs (Intel Xeon).", "Together these used 85 vCPU-minutes."]}}